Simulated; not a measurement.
{"formula": "GdCoSnH2", "space_group": "P6_3/mmc", "property": "band gap", "method": {"name": "HSE06, without phonons or spin–orbit coupling", "program": "dft", "known_error": "In our tests HSE06 closed several narrow gaps, of up to 0.3 eV, and an optical one of 0.75 eV. A zero can also be false where the real crystal has a lower symmetry."}, "notes": ["The run keeps the crystal's symmetry, so it could miss a gap that needs orbitals or charges to order.", "The remaining notes are on the crystal's structure and ground state.", "r²SCAN can give a metal moments that are too large, or that the real one lacks, and can choose the wrong order.", "r²SCAN puts the magnetic metals Cr, Fe and Co too low in energy beside many of their compounds, so this crystal's energy above the hull may be too high."], "values": {"band_gap_eV": 0.0}, "structure": {"cell": {"a": 4.31, "c": 8.364}, "sites": [["Gd", "2a", 0, 0, 0], ["Co", "2c", "1/3", "2/3", 0.25], ["Sn", "2d", "1/3", "2/3", 0.75], ["H", "4f", "1/3", "2/3", 0.0615]], "relaxed_in": "r²SCAN", "starting_structure": "a calculated one, made by putting other elements into a structure from the Materials Project or the Crystallography Open Database and relaxing it with the learned potential PET-OMat"}, "ground_state": {"method": "r²SCAN", "program": "dft", "energy_above_hull_meV_per_atom": 72, "band_gap_eV": 0.0, "band_gap_with_spin_orbit_eV": 0.0, "magnetic_order": "ferromagnetic"}, "notes_on_the_results": {"notes": ["Neither spin has a gap at the Fermi level in HSE06."]}, "run_times": {"this_property": ["HSE06 single point with band energies, 2 runs (10 atoms, 196 k-points, bands at 9 k-points, spin-polarised): 93 s to 2.4 min each on 16 vCPUs (Intel Xeon).", "PBEsol+U single point, 2 runs (10 atoms, 32 k-points, spin-polarised): 7 s each on 4 vCPUs (Intel Xeon).", "PBEsol+U search for the lowest filling of the orbitals (10 atoms, 32 k-points, spin-polarised, light settings): 49 s on 4 vCPUs (Intel Xeon).", "Together these used 68 vCPU-minutes."]}}